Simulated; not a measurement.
{"formula": "ErTaO4", "space_group": "C2/c", "property": "effective masses", "method": {"name": "r²SCAN without spin–orbit coupling or phonons, as the bare bands' conductivity masses, averaged over each edge's carriers at 300 K", "program": "Our DFT code and BoltzTraP2 26.3.1", "known_error": "We have no test with 4f electrons in the core, and in our tests against HSE06 with spin–orbit coupling, r²SCAN's mean masses were 8% off for the electrons of 12 semiconductors and 13% off for the holes of nine, which were mostly too light."}, "notes": ["A carrier's mass is the harmonic mean over directions.", "The distance to the next band is the least at one k-point, among the states within 0.1 eV of the edge.", "Spin–orbit coupling on its heavy atoms can change the masses markedly.", "Real 4f levels, which are left out, can lie within the gap, and then take the place of a band edge.", "Coordinates of k are in the reciprocal axes of the conventional cell.", "The remaining notes are on the crystal's structure and ground state.", "Er is calculated as trivalent, with its 4f electrons held in the core, so their moment and levels are left out. Its PAW file is pslibrary's, regenerated with an added f projector that was set by agreement with VASP.", "The gap in r²SCAN is usually too narrow, but the 4f levels that are left out, above all Pr's and Tb's, can really lie inside a wide gap, and make the real one narrower still.", "The ground state's values with spin–orbit coupling are our DFT code's without it, plus the changes that VASP finds in r²SCAN, since our DFT code can't add it with our PAW files that hold 4f electrons in the core."], "caution": "Some of these results are doubtful; see the notes after them.", "structure": {"cell": {"a": 6.944, "b": 10.861, "c": 5.038, "beta": 130.93}, "sites": [["Er", "4e", 0, 0.1311, 0.25], ["Ta", "4e", 0, 0.603, 0.25], ["O", "8f", 0.1598, 0.289, 0.6605], ["O", "8f", 0.2452, 0.4687, 0.2148]], "relaxed_in": "r²SCAN", "starting_structure": "a calculated one from the Materials Project"}, "values": {"electron_mass_mₑ": 1.6, "electron_masses_by_direction_mₑ": {"at 9° from c": 1.1, "at 9° from the normal to the bc plane": 1.9, "along b": 2.3}, "electron_density_of_states_mass_mₑ": 3.1, "effective_density_of_conduction_states_at_300_K_per_cm3": 1.4e+20, "conduction_bottom_at": "near k = (0.08, 0, 0.37)", "distance_to_the_next_conduction_band_eV": 0.08, "hole_mass_mₑ": 2.3, "hole_masses_by_direction_mₑ": {"at 17° from the normal to the ab plane": 1.2, "at 17° from a": 3.1, "along b": 6.7}, "hole_density_of_states_mass_mₑ": 2.8, "effective_density_of_valence_states_at_300_K_per_cm3": 1.2e+20, "valence_top_at": "Γ", "distance_to_the_next_valence_band_eV": 0.21}, "ground_state": {"method": "r²SCAN", "program": "our DFT code", "energy_above_hull_meV_per_atom": 0, "magnetic_order_without_4f_moments": "none"}, "notes_on_the_results": {"notes": ["HSE06 puts the conduction bottom at zone-boundary point k = (0, 1, 0), so the electrons' masses may differ from these."]}, "run_times": {"this_property": ["Our DFT code, r²SCAN single point with band energies, 5 runs (12 atoms, 75 k-points): from 9 s (bands at 114 k-points) to 13 s (bands at 254 k-points) on 16 vCPUs (AMD EPYC), summing to 53 s.", "Our DFT code, r²SCAN single point with band energies (12 atoms, 75 k-points, bands at 1 k-point): 8 s on 4 vCPUs (AMD EPYC).", "BoltzTraP2, band interpolation and Boltzmann transport (12 atoms, 5 bands, 619 irreducible k-points): 9 s on 4 vCPUs (Intel Xeon).", "Together these used 15 vCPU-minutes."]}}